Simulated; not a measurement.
{"formula": "ThSi2", "space_group": "P6/mmm", "property": "relaxed structure and ground state", "method": {"name": "MS2", "program": "VASP 6.6.1", "in_general": "The crystal is relaxed with density functional theory in VASP, a plane-wave PAW code, using MS2, a meta-GGA functional, with spin. DFT starts from a learned potential's guess (PET-MAD or PET-OMat) where that lies near the starting structure, and from the starting structure too where the guess goes far. A few collinear magnetic orders are tried wherever a moment survives, and the relaxation keeps the starting symmetry unless such an order lowers it. All this is at 0 K, for perfectly ordered crystals, without zero-point energy, spin–orbit coupling, a Hubbard U or long-range dispersion forces. VASP gives the energies, forces and stresses, and our own optimiser moves the atoms and the cell, with the stress corrected for the finite cutoff. In our tests, runs on one structure settled in states up to 0.17 eV per atom apart, and volumes were up to 8% too small.", "caveats": ["Real samples usually lack some of their Si. This is the ideal structure, with none missing."]}, "notes": ["Thorium has no stable isotope, so this crystal is radioactive."], "structure": {"cell": {"a": 4.063, "c": 4.159}, "sites": [["Th", "1a", 0, 0, 0], ["Si", "2d", "1/3", "2/3", 0.5]], "relaxed_in": "MS2", "starting_structure": "a measured one from the Crystallography Open Database", "before_relaxation": {"space_group": "P6/mmm", "cell": {"a": 4.136, "c": 4.126}, "sites": [["Th", "1a", 0, 0, 0], ["Si", "2d", "1/3", "2/3", 0.5]]}}, "values": {"volume_Å3_per_atom": 19.82, "density_g_per_cm3": 8.05, "formation_energy_eV_per_atom": -0.486, "band_gap_eV": 0.0, "magnetic_order": "none"}, "measured": ["Measured at an unlisted temperature: a = 4.136 Å and c = 4.126 Å (Brown, Acta Crystallographica 14, 860, 1961; COD 2310354). The relaxed volume is 2.7% smaller."], "notes_on_the_results": {"notes": ["Relaxed ThSi₂: space group P6/mmm, 3 atoms in the primitive cell, 19.82 Å³ per atom, 8.05 g/cm³", "Neighbours: Th has 12 Si at 3.13 Å. Si has 3 Si at 2.35 Å and 6 Th at 3.13 Å.", "Formation energy: −0.486 eV per atom, from fcc Th (space group Fm-3m) and Si (space group Fd-3m).", "Magnetism: no moments. No lower state came from starting with parallel spins.", "Band gap (MS2): none, so it is a metal. The density of states at the Fermi level, averaged over about 0.1 eV, is 0.43 per eV per atom."]}, "run_times": {"this_calculation": ["VASP, MS2 single point, 3 runs (3 atoms, light settings): from 17 s (8×8×8 k-mesh) to 45 s (8×8×8 k-mesh, spin-polarised) on 4 vCPUs (AMD EPYC), summing to 94 s.", "The learned potential PET-OMat, finite-difference Hessian to precondition DFT's relaxation, 2 runs (3 atoms): 7 to 14 s each on 4 vCPUs (Intel Xeon).", "VASP, MS2 relaxation, 2 runs (3 atoms, 4 steps): 64 s (392 k-points) and 2.2 min (13×13×13 k-mesh) on 4 vCPUs.", "VASP, MS2 single point with band energies (3 atoms, 10×10×10 k-mesh, bands at 171 k-points): 87 s on 4 vCPUs (AMD EPYC).", "Together these used 27 vCPU-minutes."]}}